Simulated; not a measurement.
{"formula": "In2Ru2O7", "space_group": "Fd-3m", "property": "magnetic ground state among collinear orders", "method": {"name": "r²SCAN", "program": "dft", "known_error": "On insulators without a U in our tests, it told rightly whether a magnet has a net moment or is an antiferromagnet in 124 of 135, missed measured ordered moments by 0.4 μB on average, and gave an order to 9 of 22 that really have none. Its competing phases and elements may have used one too. Put on one zero, their energies agreed within 0.13 meV per atom in nine of ten, but about one magnetic run in fifty ended in another state."}, "notes": ["The moments are spins alone, and a site's is that within a sphere whose radius is about 0.4 of its atom's shortest bond. That holds only a third to three quarters of a 4d or 5d ion's spin.", "A label such as O2 counts that element's sites, in the structure's order."], "caution": "Some of these results are doubtful; see the notes after them.", "structure": {"origin_choice": 2, "cell": {"a": 9.99}, "sites": [["In", "16c", 0, 0, 0], ["Ru", "16d", 0.5, 0.5, 0.5], ["O", "8a", 0.125, 0.125, 0.125], ["O", "48f", 0.412, 0.125, 0.125]], "relaxed_in": "r²SCAN", "starting_structure": "a calculated one from the Alexandria database"}, "values": {"magnetic_order": "antiferromagnetic", "kind_of_order_is_decided_in_this_method": false, "net_moment_μB_per_formula_unit": 0.0, "site_moments_μB": {"Ru": [1.17, -1.17], "O2": [0.05, -0.05, 0.0]}, "list_of_orders": [{"order": "the ground state's order (spins opposed in 2/3 of the Ru–Ru pairs at 3.53 Å and 2/3 at 6.12 Å)", "energy_meV_per_magnetic_atom": -30}, {"order": "spins opposed in 2/3 of the Ru–Ru pairs at 3.53 Å and 1/3 at 6.12 Å", "energy_meV_per_magnetic_atom": -23}, {"order": "spins opposed in half of the Ru–Ru pairs at 3.53 Å and half at 6.12 Å", "energy_meV_per_magnetic_atom": -23}, {"order": "spins opposed in 1/3 of the Ru–Ru pairs at 3.53 Å and 2/3 at 6.12 Å", "energy_meV_per_magnetic_atom": -12.8}, {"order": "parallel spins", "energy_meV_per_magnetic_atom": 0}]}, "ground_state": {"method": "r²SCAN", "program": "dft", "energy_above_hull_meV_per_atom": 49}, "notes_on_the_results": {"notes": ["By their coarse meshes of k-points, the list's energies can be several meV off.", "The magnetic order is undecided, since the states that were compared may fill their orbitals differently. The values are for the one that ends lowest. Spins are opposed in 2/3 of the Ru–Ru pairs at 3.53 Å. The spins form alternating (100) layers, 2.5 Å apart.", "This is the lowest state found from six collinear starts. The list's distances and energies, per Ru, are from rougher runs with fewer k-points, on the structure relaxed from parallel spins. With the two compared states relaxed and with the full k-points, this state lies 31 meV per Ru below parallel spins. The list leaves out the state without moments, which lies at +529.", "This order drops a symmetry axis through the Ru ions, whose partly filled d level can then take a filling of its orbitals that parallel spins may have missed. So its difference from parallel spins may not be a coupling of the spins, and the order is in doubt.", "In its magnetic order, a distortion shifts atoms by up to 0.02 Å, which is averaged out in the structure that is given.", "Without a U, the gap in r²SCAN of a compound with moments on an open d shell can be several times too narrow.", "The ground state leaves out spin–orbit coupling, which is strong on Ru, and can change or remove the moments, and with them the order and any gap."]}}